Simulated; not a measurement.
{"formula": "KN3", "space_group": "I4/mcm", "property": "the electronic and static permittivities, Born charges and optical vibrations at Γ", "method": {"name": "the dielectric response, starting from the crystal as relaxed in r²SCAN", "program": "our DFT code", "run_in": "r²SCAN", "as_run": ["Our DFT code calculated the response to a field and the vibrations at Γ by perturbation theory in r²SCAN, for the relaxed crystal."], "by_quantity": ["birefringence: r²SCAN, of the electrons alone, at long wavelengths; in size", "refractive index: r²SCAN, of the electrons alone, at long wavelengths"], "in_general": "Perturbation theory gives the electronic permittivity and, except in most magnets, the Born charges. Where it can't take the ground state's functional, another stands in. Harmonic vibrations give the ions' part. Against measurements, r²SCAN's electronic permittivity was typically 5% off (HSE06's 2%), at worst 31% high or 66% low, and the top frequency 3%. Across 120 crystals, r²SCAN's static permittivity was typically 4% off below 20, and 21% above. Our DFT code gives the electrons' response and force constants. A repeat uses VASP. Our own scripts take slopes where runs give only forces or Berry phases, impose symmetry and sum rules, find the modes, and apply Gonze and Lee's formulas."}, "notes": ["Our DFT code calculated the response to a field and the vibrations at Γ by perturbation theory in r²SCAN, for the relaxed crystal."], "structure": {"cell": {"a": 6.101, "c": 7.015}, "sites": [["K", "4a", 0, 0, 0.25], ["N", "4d", 0, 0.5, 0], ["N", "8h", 0.1363, 0.6363, 0]], "relaxed_in": "r²SCAN", "starting_structure": "a measured one from the Crystallography Open Database"}, "values": {"electronic_permittivity": 2.48, "static_permittivity": 5.2, "refractive_index": 1.574, "birefringence": 0.222, "lowest_optical_vibration_at_Γ_in_cm⁻¹": 103, "highest_vibration_at_Γ_without_the_longitudinal_shift_in_cm⁻¹": 2109, "highest_vibration_at_Γ_with_the_longitudinal_shift_in_cm⁻¹": 2168}, "notes_on_the_results": {"notes": ["Electronic permittivity ε∞, with the ions held: 2.71 in the plane of a and b and 2.03 along c, with a mean of 2.48. Well below the gap and above the vibrations, the mean gives a refractive index of 1.574, and the birefringence is 0.222, with the lower index for a field along c.", "Born charges in e, as means over directions: K +1.20, N1 +1.20 (principal values −0.09, −0.03 and +3.73), N2 −1.20 (principal values −2.46, −0.61 and −0.53).", "Static permittivity, with the ions free and the cell held: 5.61 in the plane of a and b and 4.45 along c, with a mean of 5.23. Of the 2.75 that the ions add to the mean, 1.46 comes from the vibration at 139 cm⁻¹ (kinetic energy 63% N and 37% K), 0.80 from that at 142 cm⁻¹ (52% K and 48% N) and 0.37 from that at 171 cm⁻¹ (85% N and 15% K). The polar vibrations' mean frequency, weighted by what each adds and taken over inverse squares, is 146 cm⁻¹.", "Optical vibrations at Γ, without the longitudinal shift, in cm⁻¹: 103, 107 (×2), 139* (×2), 142*, 147, 155 (×2), 169, 171* (×2), 215, 661*, 668, 669* (×2), 1367, 1369, 2109* (×2). Those marked * are infrared-active. The lowest one's kinetic energy is 100% N, and the highest one's 100% N. With the field that a long polar wave brings, the highest frequency in any direction is 2168 cm⁻¹."]}, "run_times": {"this_calculation": ["Our DFT code, r²SCAN DFPT Γ-point phonons, permittivity and Born charges with their ground state (8 atoms, 4×4×4 k-mesh): 74 s on 4 vCPUs (AMD EPYC)."]}}